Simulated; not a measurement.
{"formula": "PdIn", "space_group": "Pm-3m", "property": "relaxed structure and ground state", "method": {"name": "PBE+D3", "program": "dft", "in_general": "The crystal is relaxed with density functional theory in a plane-wave PAW code, using PBE+D3, with spin. That is PBE, a GGA functional, with the D3(BJ) correction for dispersion forces. DFT starts from a learned potential's guess (PET-MAD or PET-OMat) where that lies near the starting structure, and from the starting structure too where the guess goes far. A few collinear magnetic orders are tried wherever a moment survives, and the relaxation keeps the starting symmetry unless such an order lowers it. All this is at 0 K, for perfectly ordered crystals, without zero-point energy, spin–orbit coupling or a Hubbard U."}, "structure": {"cell": {"a": 3.259}, "sites": [["Pd", "1a", 0, 0, 0], ["In", "1b", 0.5, 0.5, 0.5]], "relaxed_in": "PBE+D3", "starting_structure": "a calculated one from the Materials Project", "before_relaxation": {"space_group": "Pm-3m", "cell": {"a": 3.272}, "sites": [["Pd", "1a", 0, 0, 0], ["In", "1b", 0.5, 0.5, 0.5]]}}, "values": {"volume_Å3_per_atom": 17.31, "density_g_per_cm3": 10.61, "formation_energy_eV_per_atom": -0.525, "band_gap_eV": 0.0, "magnetic_order": "none"}, "notes_on_the_results": {"notes": ["Relaxed PdIn: space group Pm-3m, 2 atoms in the primitive cell, 17.31 Å³ per atom, 10.61 g/cm³", "Neighbours: Pd has 8 In at 2.82 Å and 6 Pd at 3.26 Å. In has 8 Pd at 2.82 Å and 6 In at 3.26 Å.", "Formation energy: −0.525 eV per atom, from fcc Pd (space group Fm-3m) and fcc In (space group Fm-3m, not its usual form).", "Magnetism: no moments. No lower state came from starting with parallel spins.", "Band gap (PBE+D3): none, so it is a metal. The density of states at the Fermi level, averaged over about 0.1 eV, is 0.35 per eV per atom."]}, "run_times": {"this_calculation": ["PBE+D3 single point, 4 runs (2 atoms): from 3 s (256 k-points, spin-polarised) to 4 s (1,458 k-points, spin-polarised, light settings) on 4 vCPUs (AMD EPYC), summing to 14 s.", "PBE+D3 relaxation, 2 runs (2 atoms): 5 s (2,916 k-points, 5 steps) and 5 s (6,912 k-points, 2 steps) on 4 vCPUs (AMD EPYC).", "PBE+D3 single point with band energies (2 atoms, 1,372 k-points, bands at 204 k-points): 4 s on 4 vCPUs (AMD EPYC).", "s-dftd3, D3 dispersion energies at several volumes (2 atoms): 1 s on 4 vCPUs (Intel Xeon).", "Together these used 1.9 vCPU-minutes."]}}